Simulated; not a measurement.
{"formula": "SrMgF4", "space_group": "Cmc2_1", "property": "point defect", "of": {"defect": "interstitial Sr"}, "method": {"name": "DD-RSH-CAM supercell at one k-point, with the atoms held where r²SCAN left them after a search in PBEsol, and corrected for its size", "program": "VASP 6.6.1, with our DFT code for the band gap and the permittivities, and pydefect 0.10.1 for the correction", "known_error": "This sort of defect wasn't checked systematically, but donors' levels deeper than 0.1 eV were 0.4 eV from measured ones on average, and anion vacancies' 0.2 eV."}, "notes": ["Charges from +2 to 0 were calculated, in a supercell of 72 atoms whose images lie 10.9 Å apart. There, at one mean-value k-point, away from Γ, VASP relaxed seven defect structures with PBEsol, and then, with r²SCAN, the best at each charge that the defect held. A relaxation stops, often at its first step in the second functional, once it is predicted to gain under 4 meV more in the first or 8 meV in the second, and that gain is counted. One that runs out of steps may have up to 50 meV left. The size correction (after Kumagai and Oba) uses a static permittivity of 6.8 to 16.4 by axis.", "Only its likeliest places were calculated, so a lower one may have been missed. Only the nearest neighbours are listed, so longer bonds may be left out.", "The remaining notes are on the crystal's structure and ground state.", "The gap of a halide in r²SCAN is typically 25 to 35% too narrow, by our tests."], "caution": "Some of these results are doubtful; see the notes after them.", "structure": {"cell": {"a": 3.942, "b": 14.403, "c": 5.61}, "sites": [["Sr", "4a", 0, 0.1578, 0], ["Mg", "4a", 0, 0.4156, 0.0532], ["F", "4a", 0, 0.0844, 0.5743], ["F", "4a", 0, 0.2984, 0.2457], ["F", "4a", 0, 0.3384, 0.7684], ["F", "4a", 0, 0.4659, 0.3888]], "relaxed_in": "r²SCAN", "starting_structure": "a measured one from the Crystallography Open Database"}, "values": {"host_band_gap_eV": 13.37, "stable_charges": [2, 1, 0], "further_charges_may_be_stable": true, "transition_levels": [{"charges": "+2/+1", "above_valence_band_eV": 11.61, "below_conduction_band_eV": 1.76}, {"charges": "+1/0", "above_valence_band_eV": 11.75, "below_conduction_band_eV": 1.62}]}, "ground_state": {"method": "r²SCAN", "program": "our DFT code", "energy_above_hull_meV_per_atom": 18, "magnetic_order": "none"}, "notes_on_the_results": {"notes": ["VASP then ran DD-RSH-CAM on three of the defect's structures and on the perfect cell, with the atoms held. Those are the states that were stable in r²SCAN or might become so, and the hybrid hasn't tested any other charge. The valence-band top is the perfect cell's highest level, moved by r²SCAN's step from its k-point to the true top, and the gap of 13.4 eV is DD-RSH-CAM's by our DFT code. DD-RSH-CAM's share of exact exchange falls from 100% at short range to 48% at long range, which is the inverse of the crystal's electronic permittivity, and is half way between at 0.3 Å.", "As the Fermi level rises through the gap, the defect's charge goes from +2 to +1, then 0. (+2/+1) lies 11.61 eV above the valence-band top and 1.76 eV below the conduction-band bottom. (+1/0) lies 11.75 eV above the valence-band top and 1.62 eV below the conduction-band bottom. No negative state was found to be stable in the gap.", "Counting from the valence-band top, the study from r²SCAN's energies, in HSE06's gap of 9.1 eV, has (+2/+1) at 8.29 eV; (+1/0) at 8.69 eV. That puts (+2/+1) 0.83 eV and (+1/0) 0.43 eV below HSE06's conduction-band bottom.", "At a charge of +2, it has 7 F at 2.22 to 2.46 Å, and 3 Sr atoms have moved 0.8 Å away from it. At a charge of +1, with one unpaired electron and 61% of the atoms' spin on two Sr, it has 7 F at 2.31 to 2.52 Å, and one F atom has moved 1.1 Å off its site. At a charge of 0, it has 7 F at 2.35 to 2.55 Å, and 2 F atoms have moved 1.2 Å off their sites.", "No run was made at a negative charge, since the search stops where PBEsol shows no level of the defect's own for more electrons, so such a state isn't ruled out.", "The charge +1 is stable by only 0.07 eV, which is within this method's error, so it may not be stable at all. In our tests on seven alkali halides, DD-RSH-CAM's gap was within 0.45 eV of the measured one in five, and 0.8 and 1.3 eV too wide in the two fluorides. So this gap may be too wide, and levels may lie nearer one edge or both than is given.", "Another form of this crystal is 2 meV per atom lower, so this one may be unstable to a distortion that this supercell can't hold."]}, "run_times": {"this_property": ["Our DFT code, r²SCAN DFPT permittivity and Born charges with their ground state (12 atoms, 60 k-points, further k-points of its own for the field's response): 14 s on 4 vCPUs (AMD EPYC 9R14).", "Our DFT code, RPA@r²SCAN dielectric matrix at one q-point with its ground state (12 atoms, 6 k-points, 664 empty bands, 150 eV screening cutoff): 21 s on 16 vCPUs (AMD EPYC).", "Our DFT code, DD-RSH-CAM single point (12 atoms, 36 k-points): 23 s on 16 vCPUs (AMD EPYC).", "Our DFT code, DD-RSH-CAM's screened stand-in single point with band energies (12 atoms, 36 k-points, bands at 3 k-points): 32 s on 16 vCPUs (AMD EPYC).", "Our DFT code, r²SCAN single point (12 atoms, 60 k-points): 10 s on 4 vCPUs (AMD EPYC).", "Our DFT code, HSE06 single point with band energies (12 atoms, 36 k-points, bands at 3 k-points): 34 s on 16 vCPUs (AMD EPYC).", "Our DFT code, r²SCAN single point with band energies (12 atoms, 144 k-points, bands at 4 k-points): 12 s on 4 vCPUs (AMD EPYC).", "Our DFT code, r²SCAN DFPT Γ-point phonons, permittivity and Born charges with their ground state (12 atoms, 60 k-points, further k-points of its own for the field's response): 22 s on 16 vCPUs (AMD EPYC).", "pydefect, finite-size charge corrections, 9 runs: 2 to 4 s each on 4 vCPUs, summing to 22 s.", "Its runs, timed or not, include those on the perfect crystal, and the semilocal search for the defect's structures."]}}